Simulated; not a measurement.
{"formula": "Na2(NH3)3BC3N3", "space_group": "Cmc2_1", "property": "dielectric response", "method": {"name": "r²SCAN perturbation theory for the field, and r²SCAN+rVV10 finite displacements for the vibrations, at 0 K", "program": "dft", "known_error": "In our tests against measurements, in r²SCAN, electronic permittivities of main-group and closed-shell compounds were typically 4% too high (65 crystals), but no tested crystal was molecular or hydrogen-bonded."}, "notes": ["Harmonic stretches of bonds to H lie several per cent above the real ones.", "The indices and the reflectance, at normal incidence, hold well below the gap and above the vibrations, and the polarisability is by Clausius and Mossotti's relation. A single permittivity is a mean over directions, and the single index and the reflectance follow from the mean electronic permittivity. The principal indices are listed lowest first, and the birefringence is their spread.", "Tensors have x along a and y in the plane of a and b, and a Born tensor is that of the atom at its site's listed position, with a row for each direction of the field. An element's sites are numbered in the structure's order.", "The listed frequencies are harmonic, at Γ and transverse, with each degenerate set given once, and a negative one is imaginary. Stability away from Γ wasn't calculated.", "The remaining notes are on the crystal's structure and ground state.", "The gap in r²SCAN+rVV10 is typically 20 to 30% too narrow, by our tests."], "caution": "Some of these results are doubtful; see the notes after them.", "structure": {"cell": {"a": 7.863, "b": 10.366, "c": 11.376}, "sites": [["Na", "4a", 0, 0.0269, 0], ["Na", "4a", 0, 0.141, 0.2399], ["B", "4a", 0, 0.2832, 0.8386], ["C", "4a", 0, 0.1703, 0.756], ["C", "8b", 0.1623, 0.3484, 0.8742], ["N", "4a", 0, 0.085, 0.6882], ["N", "4a", 0, 0.373, 0.2126], ["N", "8b", 0.2127, 0.0979, 0.4028], ["N", "8b", 0.2577, 0.1444, 0.0835], ["H", "4a", 0, 0.3773, 0.1233], ["H", "8b", 0.1036, 0.4233, 0.2402], ["H", "8b", 0.163, 0.3612, 0.6543], ["H", "8b", 0.1942, 0.4195, 0.5242], ["H", "8b", 0.2193, 0.267, 0.5482]], "relaxed_in": "r²SCAN+rVV10", "starting_structure": "a calculated one from the Materials Cloud three-dimensional crystals database, as copied in the data set Massive Atomic Diversity"}, "values": {"static_permittivity": null, "electronic_permittivity": 2.54, "ionic_permittivity": null, "refractive_index": 1.59, "principal_refractive_indices": [1.56, 1.577, 1.644], "birefringence": 0.084, "reflectance_below_the_gap": 0.052, "electronic_polarisability_Å3_per_formula_unit": 18.8, "static_permittivity_tensor": null, "electronic_permittivity_tensor": [[2.7, 0, 0], [0, 2.49, 0], [0, 0, 2.43]], "born_charges_e": [{"site": "Na1", "mean": 1.25, "tensor": [[1.31, 0, 0], [0, 1.26, -0.18], [0, -0.04, 1.18]]}, {"site": "Na2", "mean": 1.13, "tensor": [[1.35, 0, 0], [0, 1.11, 0.21], [0, -0.12, 0.93]]}, {"site": "B", "mean": -0.84, "tensor": [[-0.94, 0, 0], [0, -0.76, -0.04], [0, -0.13, -0.82]]}, {"site": "C1", "mean": 0.78, "tensor": [[-0.3, 0, 0], [0, 1.51, 1.16], [0, 1.21, 1.12]]}, {"site": "C2", "mean": 0.82, "tensor": [[1.92, 1.18, 0.76], [1.04, 0.35, 0.2], [0.88, 0.26, 0.2]]}, {"site": "N1", "mean": -1.31, "tensor": [[-0.69, 0, 0], [0, -1.83, -0.85], [0, -0.98, -1.4]]}, {"site": "N2", "mean": -0.63, "tensor": [[-0.57, 0, 0], [0, -0.83, -0.05], [0, -0.01, -0.5]]}, {"site": "N3", "mean": -1.36, "tensor": [[-2.17, -0.82, 0.51], [-0.69, -1.05, 0.13], [0.57, 0.32, -0.87]]}, {"site": "N4", "mean": -0.77, "tensor": [[-0.75, 0.04, -0.18], [-0.07, -0.69, 0], [-0.18, 0.07, -0.87]]}, {"site": "H1", "mean": 0.22, "tensor": [[0.19, 0, 0], [0, 0.32, 0.07], [0, 0.14, 0.16]]}, {"site": "H2", "mean": 0.23, "tensor": [[0.19, -0.17, 0.03], [-0.13, 0.29, 0.03], [0.04, -0.04, 0.21]]}, {"site": "H3", "mean": 0.27, "tensor": [[0.21, 0.06, -0.13], [0.1, 0.18, -0.13], [-0.03, -0.06, 0.44]]}, {"site": "H4", "mean": 0.23, "tensor": [[0.15, 0.01, -0.02], [0.16, 0.32, -0.01], [-0.13, -0.07, 0.21]]}, {"site": "H5", "mean": 0.28, "tensor": [[0.28, -0.16, -0.15], [-0.17, 0.21, 0.09], [-0.13, 0.13, 0.35]]}], "infrared_active_frequencies_cm-1": [-31, 60, 66, 67, 80, 86, 89, 92, 94, 115, 117, 127, 127, 135, 140, 148, 149, 150, 150, 167, 174, 175, 175, 180, 183, 185, 189, 205, 210, 210, 213, 215, 221, 230, 237, 243, 244, 277, 277, 379, 386, 391, 398, 419, 450, 460, 465, 483, 489, 492, 495, 509, 564, 566, 572, 576, 577, 594, 595, 1118, 1119, 1127, 1149, 1150, 1190, 1239, 1240, 1640, 1642, 1644, 1653, 1659, 1661, 1663, 1671, 1673, 2085, 2093, 2109, 2176, 2177, 3394, 3401, 3401, 3433, 3433, 3487, 3490, 3494, 3519, 3519, 3519, 3551, 3552, 3554], "permittivity_that_each_adds": null, "other_optical_frequencies_cm-1": [-34, 54, 62, 75, 101, 111, 150, 158, 169, 182, 200, 246, 385, 393, 417, 467, 499, 562, 1127, 1190, 1643, 1652, 1659, 2086, 3394, 3488, 3519, 3554], "highest_polar_longitudinal_frequency_cm-1": 3554}, "ground_state": {"method": "r²SCAN+rVV10", "program": "dft", "energy_above_hull_meV_per_atom": 179, "magnetic_order": "none"}, "notes_on_the_results": {"notes": ["The static permittivity is too unsure to count as a result. A polar vibration, at 31i cm⁻¹, is too near zero to tell whether the crystal would distort, since for such a vibration a real frequency under 60 cm⁻¹ can't be told from an imaginary one. From the electrons and the real vibrations alone, the static permittivity would be 4.52 along a, 4.44 along b and 4.47 along c, with a mean of 4.48. That leaves out a polar vibration that came out imaginary or at zero, so a real crystal's value may be far higher for a field along that vibration's dipole.", "The lowest optical vibration's kinetic energy is 69% N and 30% H, and the highest one's 92% H.", "By site, the lowest vibration's kinetic energy is 60% N2 and 28% H2."]}, "run_times": {"this_property": ["r²SCAN+rVV10 finite-difference Γ-point phonons with their ground state (42 atoms, 32 k-points): 3.9 min on 16 vCPUs (AMD EPYC).", "r²SCAN DFPT permittivity and Born charges with their ground state (42 atoms, 32 k-points, further k-points of its own for the field's response): 16 s on 16 vCPUs (AMD EPYC).", "Together these used 67 vCPU-minutes."]}}